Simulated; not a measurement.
{"formula": "Na4TlF5", "space_group": "C2/m", "property": "electric field gradients and quadrupole couplings", "method": {"name": "r²SCAN", "program": "dft", "known_error": "In our tests on 74 crystals, 83 quadrupole couplings of various elements lay typically 10% from the measured ones, and within 25% four times in five, though small ones can be far off."}, "notes": ["The gradients are for atoms at rest. Vzz is the tensor's principal value of largest size. A coupling is the size of eQVzz/h, for the isotope's tabulated quadrupole moment Q (Stone, IAEA, INDC(NDS)-0833, 2021). A site's number counts its element's sites in the structure's order.", "Spin–orbit coupling is left out, which can move the gradients at and beside Tl. In our tests it moved some heavy elements' by next to nothing, and Bi's in Bi₂Se₃ by over half.", "We haven't compared a gradient at Tl with measurement, so the known error doesn't cover it.", "The remaining notes are on the crystal's structure and ground state.", "Without spin–orbit coupling, the gap in r²SCAN of a halide of Tl or Pb is typically about 10% too narrow.", "With spin–orbit coupling a gap in r²SCAN is usually too narrow, so it needn't be nearer the real one than the gap without."], "values": {"sites": {"Na1": {"Vzz_1e21_V_per_m2": 1.21, "asymmetry": 0.45, "Vzz_axis": "towards a neighbouring F", "isotope": "23Na", "quadrupole_coupling_size_MHz": 3.04, "highest_NQR_line_MHz": 1.57}, "Na2": {"Vzz_1e21_V_per_m2": -0.43, "asymmetry": 0.66, "Vzz_axis": "at 27° to its shortest bond (to F)", "isotope": "23Na", "quadrupole_coupling_size_MHz": 1.08, "highest_NQR_line_MHz": 0.577}, "Tl": {"Vzz_1e21_V_per_m2": -7.37, "asymmetry": 0.28}, "F1": {"Vzz_1e21_V_per_m2": -0.39, "asymmetry": 0.29}, "F2": {"Vzz_1e21_V_per_m2": -0.55, "asymmetry": 0.09}, "F3": {"Vzz_1e21_V_per_m2": -0.46, "asymmetry": 0.69}}}, "structure": {"cell": {"a": 11.141, "b": 3.347, "c": 8.666, "beta": 118.48}, "sites": [["Na", "4i", 0.1927, 0, 0.7692], ["Na", "4i", 0.402, 0, 0.5937], ["Tl", "2a", 0, 0, 0], ["F", "2c", 0, 0, 0.5], ["F", "4i", 0.2092, 0, 0.3261], ["F", "4i", 0.3919, 0, 0.1428]], "relaxed_in": "r²SCAN", "starting_structure": "a calculated one from the Alexandria database"}, "ground_state": {"method": "r²SCAN", "program": "dft", "energy_above_hull_meV_per_atom": 61, "magnetic_order": "none"}, "run_times": {"this_property": ["r²SCAN single point with electric field gradients (10 atoms, 288 k-points): 15 s on 4 vCPUs (Intel Xeon)."]}}